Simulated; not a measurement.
{"formula": "La3Mo4O16F", "space_group": "P-1", "property": "point defect", "of": {"defect": "Mo on La's site", "site": ["La", "2i", 0.2797, 0.6555, 0.1052]}, "method": {"name": "HSE06 supercell at one k-point, with the atoms held where r²SCAN left them after a search in PBEsol, and corrected for its size", "program": "VASP 6.6.1, with our DFT code for the band gap and the permittivities, and pydefect 0.10.1 for the correction"}, "notes": ["Each charge's spin was chosen at a k-point that splits degenerate levels, and in PBEsol unless another came close there, so a higher one may be the true one. Only the nearest neighbours are listed, so longer bonds may be left out.", "In such a compound of Mo, HSE06's gap may be too wide as well as too narrow, and the levels' depths err with it.", "The remaining notes are on the crystal's structure and ground state.", "In a wide-gap oxide of Ti, V, Nb, Ta, Mo or W, the gap in r²SCAN is typically 0 to 15% below the measured edge of absorption, by our tests."], "caution": "Some of these results are doubtful; see the notes after them.", "structure": {"cell": {"a": 7.255, "b": 7.461, "c": 14.74, "alpha": 102.36, "beta": 101.33, "gamma": 100.24}, "sites": [["La", "2i", 0.1085, 0.1643, 0.2389], ["La", "2i", 0.2162, 0.7206, 0.3774], ["La", "2i", 0.2797, 0.6555, 0.1052], ["Mo", "2i", 0.1603, 0.4255, 0.8309], ["Mo", "2i", 0.2286, 0.2598, 0.4883], ["Mo", "2i", 0.3089, 0.0918, 0.015], ["Mo", "2i", 0.4003, 0.9246, 0.6715], ["O", "2i", 0.0291, 0.7859, 0.2139], ["O", "2i", 0.0697, 0.2275, 0.5616], ["O", "2i", 0.0915, 0.5448, 0.9321], ["O", "2i", 0.1249, 0.543, 0.7412], ["O", "2i", 0.1429, 0.9613, 0.9081], ["O", "2i", 0.164, 0.4168, 0.4186], ["O", "2i", 0.191, 0.9176, 0.7151], ["O", "2i", 0.2086, 0.0572, 0.3921], ["O", "2i", 0.24, 0.3051, 0.0436], ["O", "2i", 0.2631, 0.9957, 0.1141], ["O", "2i", 0.3346, 0.8928, 0.5466], ["O", "2i", 0.3951, 0.388, 0.8611], ["O", "2i", 0.4349, 0.8498, 0.2765], ["O", "2i", 0.4505, 0.8272, 0.0001], ["O", "2i", 0.4635, 0.3375, 0.5595], ["O", "2i", 0.4752, 0.2444, 0.3], ["F", "2i", 0.2317, 0.4854, 0.2309]], "relaxed_in": "r²SCAN", "starting_structure": "a calculated one from the Materials Project"}, "values": {"host_band_gap_eV": 5.09, "stable_charges": null, "transition_levels": [{"charges": "+3/+2", "above_valence_band_eV": null, "below_conduction_band_eV": null}, {"charges": "+2/+1", "above_valence_band_eV": null, "below_conduction_band_eV": null}, {"charges": "+1/0", "above_valence_band_eV": null, "below_conduction_band_eV": null}, {"charges": "0/-2", "above_valence_band_eV": null, "below_conduction_band_eV": null}, {"charges": "-2/-3", "above_valence_band_eV": null, "below_conduction_band_eV": null}]}, "ground_state": {"method": "r²SCAN", "program": "our DFT code", "energy_above_hull_meV_per_atom": 8, "magnetic_order": "none"}, "notes_on_the_results": {"notes": ["Charges from +3 to −3 were calculated, in a supercell of 96 atoms whose images lie 9.4 Å apart. There, at one mean-value k-point, away from Γ, VASP relaxed 39 defect structures with PBEsol, and then, with r²SCAN, the best at each charge that the defect held. A relaxation stops, often at its first step in the second functional, once it is predicted to gain under 4 meV more in the first or 8 meV in the second, and that gain is counted. One that runs out of steps may have up to 50 meV left. The size correction (after Kumagai and Oba) uses a static permittivity of 11.8 to 14.1 by axis. Of three sites it is on the one that is lowest at a charge of +3, by 1.14 and 1.32 eV in PBEsol. Its other charges were started only there, and on another site its levels may differ.", "VASP then ran HSE06 on seven of the defect's structures and on the perfect cell, with the atoms held. Those are the states that were stable in r²SCAN or might become so, with any other spin that lay lowest in PBEsol but that neither of the two could hold, and the hybrid hasn't tested any other charge. The valence-band top is the perfect cell's highest level, moved by r²SCAN's step from its k-point to the true top, and the gap of 5.1 eV is HSE06's by our DFT code.", "As the Fermi level rises through the gap, the defect's charge seems to go from +3 to +2, then +1, then 0, then −2, then −3. (+3/+2) isn't settled, and came out 2.18 eV above the valence-band top and 2.91 eV below the conduction-band bottom. (+2/+1) isn't settled, and came out 2.58 eV above the valence-band top and 2.51 eV below the conduction-band bottom. (+1/0) isn't settled, and came out 3.18 eV above the valence-band top and 1.91 eV below the conduction-band bottom. (0/−2) isn't settled, and came out 4.52 eV above the valence-band top and 0.57 eV below the conduction-band bottom. It takes more than one electron at once (negative U), and there the charge −1 lies 0.11 eV higher. (−2/−3) isn't settled, and came out 4.97 eV above the valence-band top and 0.12 eV below the conduction-band bottom.", "Counting from the valence-band top, the study from r²SCAN's energies, in the same gap, has (+3/+2) at 2.37 eV; (+2/+1) at 2.69 eV; (+1/0) at 3.15 eV; (0/−1) at 4.37 eV; (−1/−2) at 4.59 eV; (−2/−3) at 4.70 eV.", "At a charge of +3, it has 5 O at 1.78 to 1.98 Å and 1 F at 2.09 Å, where La had 8 O at 2.41 to 2.82 Å and 1 F at 2.50 Å (of which 3 O are now 3.30 to 3.67 Å away), and lies 0.7 Å off the site, and 2 O atoms have moved 2.2 to 2.3 Å towards the defect's site. At a charge of +2, with one unpaired electron and 78% of the atoms' spin on one Mo, it has 5 O at 1.77 to 2.05 Å and 1 F at 2.09 Å, where La had 8 O at 2.41 to 2.82 Å and 1 F at 2.50 Å (of which 3 O are now 3.35 to 3.68 Å away), and lies 0.7 Å off the site, and 2 O atoms have moved 2.1 Å towards the defect's site. At a charge of +1, with two unpaired electrons and 89% of the atoms' spin on one Mo, it has 5 O at 1.95 to 2.15 Å and 1 F at 2.04 Å, where La had 8 O at 2.41 to 2.82 Å and 1 F at 2.50 Å (of which 3 O are now 3.19 to 3.43 Å away), and lies 0.5 Å off the site, and 2 O atoms have moved 0.8 to 0.9 Å towards the defect's site. At a charge of 0, with three unpaired electrons and 86% of the atoms' spin on one Mo, it has 5 O at 2.03 to 2.13 Å and 1 F at 2.16 Å, where La had 8 O at 2.41 to 2.82 Å and 1 F at 2.50 Å (of which 3 O are now 3.23 to 3.50 Å away), and lies 0.6 Å off the site, and 2 O atoms have moved 0.9 to 1.0 Å off their sites. At a charge of −2, with one unpaired electron and 57% of the atoms' spin on one Mo, it has 5 O at 1.98 to 2.24 Å and 1 F at 2.25 Å, where La had 8 O at 2.41 to 2.82 Å and 1 F at 2.50 Å (of which 3 O are now 3.39 to 3.79 Å away), and lies 0.8 Å off the site, and 2 O atoms have moved 0.8 to 0.9 Å towards the defect's site.", "At a charge of +2, HSE06 leaves a force of 1.4 eV/Å, net of any in the perfect cell, on an atom, so that state might gain up to some tenths of an eV by relaxing.", "Where Mo has a partly filled d or f shell, its levels are less sure, since its structures and spins come from semilocal functionals, and a hybrid too can misplace such a shell. At a charge of −2 the host's own atoms have taken moments in the hybrid, which the runs without spin lack. That can make it far too stable, so these levels and energies can't be trusted. That near the conduction-band bottom, and at so high a charge, (−2/−3) may not lie in the gap at all, given the error of the correction for the cell's size.", "In r²SCAN another spin lay about as low at a charge of −2. The hybrid may not have been run with that spin, so such a charge may be more stable than it seems here."], "on_the_method": {"known_error": "This sort of defect wasn't checked systematically, but donors' levels deeper than 0.1 eV were 0.3 eV from measured ones on average, and anion vacancies' 0.5 eV."}}, "run_times": {"this_property": ["Our DFT code, r²SCAN single point (48 atoms, 18 k-points): 17 s on 16 vCPUs (AMD EPYC).", "Our DFT code, HSE06 single point with band energies (48 atoms, 8 k-points, bands at 5 k-points): 8.1 min on 32 vCPUs (AMD EPYC).", "Our DFT code, r²SCAN single point with band energies (48 atoms, 32 k-points, bands at 4 k-points): 11 s on 16 vCPUs (AMD EPYC).", "Our DFT code, r²SCAN DFPT Γ-point phonons, permittivity and Born charges with their ground state (48 atoms, 18 k-points, further k-points of its own for the field's response): 5.0 min on 16 vCPUs (AMD EPYC).", "pydefect, finite-size charge corrections, 47 runs: 2 to 4 s each on 4 vCPUs, summing to 2.1 min.", "Its runs, timed or not, include those on the perfect crystal, and the semilocal search for the defect's structures."]}}